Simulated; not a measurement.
{"formula": "BaBiGaO4", "space_group": "P2_1/m", "property": "spin–orbit splittings at the band edges", "method": {"name": "r²SCAN with spin–orbit coupling", "program": "dft", "known_error": "In our tests on 11 semiconductors with no atom heavier than tellurium, r²SCAN's split-off energies were typically 5% under the measured ones (in Carrier and Wei, arXiv:cond-mat/0403409), while its gaps are usually too narrow, and its spin splittings have had only one test against measurement (Sakano et al., arXiv:1205.3005)."}, "notes": ["The bands, and so the gap, were made self-consistent with spin–orbit coupling, with no atom moved.", "The crystal has an inversion, which with time reversal keeps every level twofold, so no band's spins are split.", "Coordinates of k are in the reciprocal axes of the conventional cell.", "The remaining notes are on the crystal's structure and ground state.", "With spin–orbit coupling a gap in r²SCAN is usually too narrow, so it needn't be nearer the real one than the gap without."], "values": {"r²SCAN_gap_without_the_coupling_eV": 3.34, "r²SCAN_gap_with_the_coupling_eV": 3.2, "valence_top_at": "near k = (0.29, 0, −0.29)", "conduction_bottom_at": "near k = (0.5, 0.35, −0.48)", "valence_spin_splitting_meV": 0, "valence_spin_splitting_coefficient_α_eV_Å": 0, "conduction_spin_splitting_meV": 0, "conduction_spin_splitting_coefficient_α_eV_Å": 0}, "structure": {"cell": {"a": 6.38, "b": 5.848, "c": 7.489, "beta": 115.08}, "sites": [["Ba", "2e", 0.2052, 0.25, 0.4677], ["Bi", "2e", 0.3069, 0.25, 0.0352], ["Ga", "2e", 0.78, 0.25, 0.7963], ["O", "2e", 0.9565, 0.25, 0.6596], ["O", "2e", 0.9906, 0.25, 0.061], ["O", "4f", 0.4229, 0.5044, 0.2578]], "relaxed_in": "r²SCAN", "starting_structure": "a calculated one from the Alexandria database"}, "ground_state": {"method": "r²SCAN", "program": "dft", "energy_above_hull_meV_per_atom": 70, "magnetic_order": "none"}, "notes_on_the_results": {"notes": ["Without the coupling, neither edge is a threefold level that lies clear of the other bands, so no split-off energy is given.", "The remaining notes are on the crystal's structure and ground state.", "Without spin–orbit coupling, a wide gap in r²SCAN of an oxide of Bi is typically within about 10% of the measured edge of absorption."]}, "run_times": {"this_property": ["r²SCAN+SOC single point with band energies (14 atoms, 36 k-points, with a search for the band edges over many further k-points): 14 s on 16 vCPUs (AMD EPYC)."]}}